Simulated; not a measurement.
{"material": "amorphous Si₀.₆Ta₀.₄O₁.₈₉N₀.₂₁ on GaN", "family": "amorphous insulators on GaN and silicon carbide", "design": {"channel": "GaN", "host": "Si", "guest": "Ta", "share": 0.4, "nitrogen": 0.1}, "what": "one periodic stack of amorphous Si₀.₆Ta₀.₄O₁.₈₉N₀.₂₁ and GaN(0001), with two interfaces", "formula": "Ga120Ta15H18N129O77Si22", "method": "Quenched from the melt with the learned potential PET-MAD, and partly relaxed in r²SCAN with the channel's inner planes held. The barriers use this stack's line-up, HSE06 edges for the channel, and dielectric-dependent PBE0 edges for the vibrating glass. The channel is two mirrored halves, whose backs are capped with hydrogen and face each other across a gap.", "check_against_measurements": {"summary": "Barriers for holes were compared with 18 photoemission values from three groups, mostly of simple oxides on GaN. A change of insulator within one group's values was 0.63 eV off, against 1.03 eV for predicting no change, but among the metal oxides alone it was hardly better than predicting no change. Barriers for electrons failed the same check (1.6 eV off, no better than no change), and oxynitrides, the interface's own dipole and the other properties are unchecked.", "properties": {"barrier for holes": {"bar": "missed, with an error in a change of 0.63 eV, where 0.5 was allowed and predicting no change gives 1.03", "least_change_taken_as_resolved": "0.65 eV"}}, "failed": {"barrier for electrons": "an error in a change of 1.63 eV, against a bar of 0.50 and 1.60 for predicting no change"}}, "known_limit": "Against 12 measured cases on GaN and SiC, ten of this method's conduction edges were within about 0.8 eV, as often high as low. MgO's was about 3 eV too low, and that of an oxide of Al and Ti 1.5 eV too high. So a change in the barrier for electrons between insulators was no better than predicting none.", "caveats": ["By our own rule, a cell is partly crystallised if its cations' strongest Bragg peak is over half a perfect crystal's. Glassy ones have 0.15 to 0.4 of it, and some lie between.", "The hybrid's gaps of these glasses can miss those of real films by about 2 eV either way. Silica's is 9.9 eV against a measured 8.9 (Afanas'ev and Stesmans, 2000), and MgO's barriers on GaN are 2.3 eV for holes and 0.1 for electrons, against a measured 1.2 and 2.8 (Supardan and colleagues, 2019)."], "against_photoemission": "This very pair wasn't compared. In the check's SiO₂ on GaN, the barrier for holes is within 0.1 eV of the median of 2 series of measurements (whose values span 1.2 eV). Nitrogen moves the valence edge, and this design may miss by another amount.", "quench_ps": 13.8, "partly_crystallised": false, "strongest_bragg_peak_of_the_cations": 0.281, "barriers_ev": {"electrons": 1.479, "holes": 1.658}, "r2scan_gap_at_one_k_point_ev": 0.173, "largest_force_left_ev_angstrom": 0.082, "structure_from_learned_potential": {"lattice_angstrom": [[9.567, 5.524, 0.0], [-9.567, 5.524, 0.0], [0.0, 0.0, 48.361]], "sites_fractional": [["Ga", 0.0011, 0.5106, 0.5781], ["Ga", 0.1571, 0.8136, 0.5765], ["Ga", 0.0053, 0.0025, 0.5821], ["Ga", 0.1702, 0.3387, 0.5799], ["Ga", 0.3382, 0.6667, 0.5764], ["Ga", 0.3337, 0.1602, 0.5801], ["Ga", 0.5023, 0.5002, 0.5795], ["Ga", 0.6628, 0.8344, 0.5824], ["Ga", 0.4969, 0.9964, 0.5779], ["Ga", 0.6792, 0.3398, 0.5811], ["Ga", 0.828, 0.6653, 0.5798], ["Ga", 0.8309, 0.1638, 0.58], ["N", 0.1727, 0.6605, 0.5625], ["N", 0.3261, 0.9894, 0.5664], ["N", 0.1695, 0.169, 0.5681], ["N", 0.3369, 0.4982, 0.5657], ["N", 0.5048, 0.8373, 0.5651], ["N", 0.5039, 0.3303, 0.5686], ["N", 0.6646, 0.6709, 0.567], ["N", 0.8361, 0.9981, 0.5688], ["N", 0.6636, 0.1658, 0.5671], ["N", 0.8352, 0.506, 0.5647], ["N", 0.9983, 0.8338, 0.5679], ["N", 0.9987, 0.3364, 0.5684], ["Ga", 0.1674, 0.6658, 0.524], ["Ga", 0.3327, 0.9986, 0.5259], ["Ga", 0.1668, 0.1667, 0.527], ["Ga", 0.3339, 0.4994, 0.5258], ["Ga", 0.5015, 0.8341, 0.5256], ["Ga", 0.5012, 0.3332, 0.5272], ["Ga", 0.6663, 0.6678, 0.5268], ["Ga", 0.8332, 0.9987, 0.5274], ["Ga", 0.6664, 0.1672, 0.5265], ["Ga", 0.8333, 0.5008, 0.5255], ["Ga", 0.9988, 0.8335, 0.5267], ["Ga", 1.0, 0.3342, 0.5269], ["N", 0.0, 0.5, 0.5132], ["N", 0.1667, 0.8333, 0.5132], ["N", 0.0, 0.0, 0.5132], ["N", 0.1667, 0.3333, 0.5132], ["N", 0.3333, 0.6667, 0.5132], ["N", 0.3333, 0.1667, 0.5132], ["N", 0.5, 0.5, 0.5132], ["N", 0.6667, 0.8333, 0.5132], ["N", 0.5, 0.0, 0.5132], ["N", 0.6667, 0.3333, 0.5132], ["N", 0.8333, 0.6667, 0.5132], ["N", 0.8333, 0.1667, 0.5132], ["Ga", 0.0, 0.5, 0.4728], ["Ga", 0.1667, 0.8333, 0.4728], ["Ga", 0.0, 0.0, 0.4728], ["Ga", 0.1667, 0.3333, 0.4728], ["Ga", 0.3333, 0.6667, 0.4728], ["Ga", 0.3333, 0.1667, 0.4728], ["Ga", 0.5, 0.5, 0.4728], ["Ga", 0.6667, 0.8333, 0.4728], ["Ga", 0.5, 0.0, 0.4728], ["Ga", 0.6667, 0.3333, 0.4728], ["Ga", 0.8333, 0.6667, 0.4728], ["Ga", 0.8333, 0.1667, 0.4728], ["N", 0.1667, 0.6667, 0.4595], ["N", 0.3333, 1.0, 0.4595], ["N", 0.1667, 0.1667, 0.4595], ["N", 0.3333, 0.5, 0.4595], ["N", 0.5, 0.8333, 0.4595], ["N", 0.5, 0.3333, 0.4595], ["N", 0.6667, 0.6667, 0.4595], ["N", 0.8333, 1.0, 0.4595], ["N", 0.6667, 0.1667, 0.4595], ["N", 0.8333, 0.5, 0.4595], ["N", 0.0, 0.8333, 0.4595], ["N", 1.0, 0.3333, 0.4595], ["Ga", 0.1667, 0.6667, 0.4191], ["Ga", 0.3333, 1.0, 0.4191], ["Ga", 0.1667, 0.1667, 0.4191], ["Ga", 0.3333, 0.5, 0.4191], ["Ga", 0.5, 0.8333, 0.4191], ["Ga", 0.5, 0.3333, 0.4191], ["Ga", 0.6667, 0.6667, 0.4191], ["Ga", 0.8333, 1.0, 0.4191], ["Ga", 0.6667, 0.1667, 0.4191], ["Ga", 0.8333, 0.5, 0.4191], ["Ga", 0.0, 0.8333, 0.4191], ["Ga", 1.0, 0.3333, 0.4191], ["N", 0.0, 0.5, 0.4058], ["N", 0.1667, 0.8333, 0.4058], ["N", 0.0, 0.0, 0.4058], ["N", 0.1667, 0.3333, 0.4058], ["N", 0.3333, 0.6667, 0.4058], ["N", 0.3333, 0.1667, 0.4058], ["N", 0.5, 0.5, 0.4058], ["N", 0.6667, 0.8333, 0.4058], ["N", 0.5, 0.0, 0.4058], ["N", 0.6667, 0.3333, 0.4058], ["N", 0.8333, 0.6667, 0.4058], ["N", 0.8333, 0.1667, 0.4058], ["Ga", 0.0, 0.5, 0.3654], ["Ga", 0.1667, 0.8333, 0.3654], ["Ga", 0.0, 0.0, 0.3654], ["Ga", 0.1667, 0.3333, 0.3654], ["Ga", 0.3333, 0.6667, 0.3654], ["Ga", 0.3333, 0.1667, 0.3654], ["Ga", 0.5, 0.5, 0.3654], ["Ga", 0.6667, 0.8333, 0.3654], ["Ga", 0.5, 0.0, 0.3654], ["Ga", 0.6667, 0.3333, 0.3654], ["Ga", 0.8333, 0.6667, 0.3654], ["Ga", 0.8333, 0.1667, 0.3654], ["N", 0.1667, 0.6667, 0.3521], ["N", 0.3333, 1.0, 0.3521], ["N", 0.1667, 0.1667, 0.3521], ["N", 0.3333, 0.5, 0.3521], ["N", 0.5, 0.8333, 0.3521], ["N", 0.5, 0.3333, 0.3521], ["N", 0.6667, 0.6667, 0.3521], ["N", 0.8333, 1.0, 0.3521], ["N", 0.6667, 0.1667, 0.3521], ["N", 0.8333, 0.5, 0.3521], ["N", 0.0, 0.8333, 0.3521], ["N", 1.0, 0.3333, 0.3521], ["H", 0.3333, 1.0, 0.331], ["H", 0.1667, 0.1667, 0.331], ["H", 0.3333, 0.5, 0.331], ["H", 0.5, 0.8333, 0.331], ["H", 0.6667, 0.6667, 0.331], ["H", 0.6667, 0.1667, 0.331], ["H", 0.8333, 0.5, 0.331], ["H", 0.0, 0.8333, 0.331], ["H", 1.0, 0.3333, 0.331], ["Ga", 0.0054, 0.5053, 0.0043], ["Ga", 0.1676, 0.8447, 0.9975], ["Ga", 0.9935, 0.9992, 0.9988], ["Ga", 0.1688, 0.3372, 0.9974], ["Ga", 0.3388, 0.6706, 0.9997], ["Ga", 0.3413, 0.1825, 0.0005], ["Ga", 0.4864, 0.4768, 0.9986], ["Ga", 0.6697, 0.8417, 0.0022], ["Ga", 0.4966, 0.0001, 0.9993], ["Ga", 0.679, 0.342, 0.9979], ["Ga", 0.8343, 0.6683, 0.0003], ["Ga", 0.8438, 0.1735, 0.995], ["N", 0.1742, 0.6782, 0.0122], ["N", 0.3343, 0.0098, 0.0126], ["N", 0.163, 0.1679, 0.0121], ["N", 0.334, 0.5008, 0.0126], ["N", 0.499, 0.8369, 0.0145], ["N", 0.5162, 0.3361, 0.0155], ["N", 0.6587, 0.662, 0.0105], ["N", 0.8359, 0.0081, 0.014], ["N", 0.6716, 0.1683, 0.0096], ["N", 0.8378, 0.5044, 0.015], ["N", 0.0004, 0.8375, 0.0138], ["N", 0.0049, 0.3367, 0.0135], ["Ga", 0.1688, 0.6698, 0.0532], ["Ga", 0.3334, 0.0014, 0.053], ["Ga", 0.1652, 0.1665, 0.0527], ["Ga", 0.3331, 0.4996, 0.0531], ["Ga", 0.4996, 0.834, 0.054], ["Ga", 0.5028, 0.3339, 0.0544], ["Ga", 0.6651, 0.6652, 0.0525], ["Ga", 0.8349, 0.0025, 0.0535], ["Ga", 0.6684, 0.1674, 0.0517], ["Ga", 0.8325, 0.4999, 0.0543], ["Ga", 0.0006, 0.8344, 0.0534], ["Ga", 0.0004, 0.3319, 0.0533], ["N", 0.0, 0.5, 0.0669], ["N", 0.1667, 0.8333, 0.0669], ["N", 0.0, 0.0, 0.0669], ["N", 0.1667, 0.3333, 0.0669], ["N", 0.3333, 0.6667, 0.0669], ["N", 0.3333, 0.1667, 0.0669], ["N", 0.5, 0.5, 0.0669], ["N", 0.6667, 0.8333, 0.0669], ["N", 0.5, 0.0, 0.0669], ["N", 0.6667, 0.3333, 0.0669], ["N", 0.8333, 0.6667, 0.0669], ["N", 0.8333, 0.1667, 0.0669], ["Ga", 0.0, 0.5, 0.1074], ["Ga", 0.1667, 0.8333, 0.1074], ["Ga", 0.0, 0.0, 0.1074], ["Ga", 0.1667, 0.3333, 0.1074], ["Ga", 0.3333, 0.6667, 0.1074], ["Ga", 0.3333, 0.1667, 0.1074], ["Ga", 0.5, 0.5, 0.1074], ["Ga", 0.6667, 0.8333, 0.1074], ["Ga", 0.5, 0.0, 0.1074], ["Ga", 0.6667, 0.3333, 0.1074], ["Ga", 0.8333, 0.6667, 0.1074], ["Ga", 0.8333, 0.1667, 0.1074], ["N", 0.1667, 0.6667, 0.1206], ["N", 0.3333, 1.0, 0.1206], ["N", 0.1667, 0.1667, 0.1206], ["N", 0.3333, 0.5, 0.1206], ["N", 0.5, 0.8333, 0.1206], ["N", 0.5, 0.3333, 0.1206], ["N", 0.6667, 0.6667, 0.1206], ["N", 0.8333, 1.0, 0.1206], ["N", 0.6667, 0.1667, 0.1206], ["N", 0.8333, 0.5, 0.1206], ["N", 0.0, 0.8333, 0.1206], ["N", 1.0, 0.3333, 0.1206], ["Ga", 0.1667, 0.6667, 0.1611], ["Ga", 0.3333, 1.0, 0.1611], ["Ga", 0.1667, 0.1667, 0.1611], ["Ga", 0.3333, 0.5, 0.1611], ["Ga", 0.5, 0.8333, 0.1611], ["Ga", 0.5, 0.3333, 0.1611], ["Ga", 0.6667, 0.6667, 0.1611], ["Ga", 0.8333, 1.0, 0.1611], ["Ga", 0.6667, 0.1667, 0.1611], ["Ga", 0.8333, 0.5, 0.1611], ["Ga", 0.0, 0.8333, 0.1611], ["Ga", 1.0, 0.3333, 0.1611], ["N", 0.0, 0.5, 0.1743], ["N", 0.1667, 0.8333, 0.1743], ["N", 0.0, 0.0, 0.1743], ["N", 0.1667, 0.3333, 0.1743], ["N", 0.3333, 0.6667, 0.1743], ["N", 0.3333, 0.1667, 0.1743], ["N", 0.5, 0.5, 0.1743], ["N", 0.6667, 0.8333, 0.1743], ["N", 0.5, 0.0, 0.1743], ["N", 0.6667, 0.3333, 0.1743], ["N", 0.8333, 0.6667, 0.1743], ["N", 0.8333, 0.1667, 0.1743], ["Ga", 0.0, 0.5, 0.2148], ["Ga", 0.1667, 0.8333, 0.2148], ["Ga", 0.0, 0.0, 0.2148], ["Ga", 0.1667, 0.3333, 0.2148], ["Ga", 0.3333, 0.6667, 0.2148], ["Ga", 0.3333, 0.1667, 0.2148], ["Ga", 0.5, 0.5, 0.2148], ["Ga", 0.6667, 0.8333, 0.2148], ["Ga", 0.5, 0.0, 0.2148], ["Ga", 0.6667, 0.3333, 0.2148], ["Ga", 0.8333, 0.6667, 0.2148], ["Ga", 0.8333, 0.1667, 0.2148], ["N", 0.1667, 0.6667, 0.228], ["N", 0.3333, 1.0, 0.228], ["N", 0.1667, 0.1667, 0.228], ["N", 0.3333, 0.5, 0.228], ["N", 0.5, 0.8333, 0.228], ["N", 0.5, 0.3333, 0.228], ["N", 0.6667, 0.6667, 0.228], ["N", 0.8333, 1.0, 0.228], ["N", 0.6667, 0.1667, 0.228], ["N", 0.8333, 0.5, 0.228], ["N", 0.0, 0.8333, 0.228], ["N", 1.0, 0.3333, 0.228], ["H", 0.3333, 1.0, 0.2491], ["H", 0.1667, 0.1667, 0.2491], ["H", 0.3333, 0.5, 0.2491], ["H", 0.5, 0.8333, 0.2491], ["H", 0.6667, 0.6667, 0.2491], ["H", 0.6667, 0.1667, 0.2491], ["H", 0.8333, 0.5, 0.2491], ["H", 0.0, 0.8333, 0.2491], ["H", 1.0, 0.3333, 0.2491], ["O", 0.0607, 0.6654, 0.6061], ["O", 0.5641, 0.2929, 0.8127], ["O", 0.6264, 0.1885, 0.77], ["Si", 0.3495, 0.0011, 0.6349], ["O", 0.1847, 0.3774, 0.9584], ["N", 0.3788, 0.3124, 0.9703], ["Ta", 0.1486, 0.4137, 0.6524], ["Si", 0.6674, 0.0035, 0.8969], ["N", 0.6481, 0.6564, 0.676], ["Si", 0.6575, 0.099, 0.748], ["O", 0.7971, 0.2759, 0.8124], ["N", 0.944, 0.9584, 0.9603], ["Si", 0.9243, 0.0786, 0.9404], ["Si", 0.6922, 0.3051, 0.7948], ["N", 0.5106, 0.9409, 0.9136], ["O", 0.7816, 0.463, 0.7825], ["O", 0.0342, 0.5591, 0.8045], ["Si", 0.6034, 0.7298, 0.8857], ["O", 0.141, 0.6954, 0.7026], ["Ta", 0.682, 0.7007, 0.7909], ["N", 0.7714, 0.381, 0.6165], ["O", 0.4242, 0.0795, 0.6632], ["O", 0.17, 0.4692, 0.6929], ["Si", 0.0135, 0.6997, 0.9024], ["O", 0.966, 0.8085, 0.9156], ["Si", 0.9812, 0.8338, 0.9492], ["O", 0.0849, 0.1566, 0.9256], ["N", 0.8718, 0.6716, 0.9625], ["O", 0.3476, 0.6887, 0.6134], ["O", 0.1895, 0.8045, 0.905], ["O", 0.9407, 0.6174, 0.6534], ["Ta", 0.9989, 0.384, 0.8178], ["O", 0.4301, 0.8061, 0.6634], ["Si", 0.0115, 0.0615, 0.8452], ["O", 0.7209, 0.2254, 0.6641], ["O", 0.4019, 0.3788, 0.8379], ["O", 0.2737, 0.0255, 0.7498], ["O", 0.5316, 0.9383, 0.7446], ["O", 0.1732, 0.6139, 0.6518], ["O", 0.1964, 0.8603, 0.641], ["O", 0.9663, 0.3729, 0.6457], ["O", 0.3255, 0.1182, 0.9244], ["O", 0.808, 0.7053, 0.7664], ["O", 0.7239, 0.3889, 0.9606], ["O", 0.0869, 0.8448, 0.7906], ["Ta", 0.3105, 0.9432, 0.932], ["Ta", 0.5041, 0.4984, 0.6551], ["Si", 0.4554, 0.3492, 0.809], ["O", 0.863, 0.4744, 0.7061], ["O", 0.4094, 0.7029, 0.7194], ["O", 0.9704, 0.2994, 0.9036], ["Ta", 0.9442, 0.6506, 0.7858], ["O", 0.5428, 0.5065, 0.7953], ["Si", 0.9847, 0.6333, 0.7165], ["O", 0.4328, 0.9521, 0.9624], ["O", 0.3746, 0.6841, 0.9617], ["O", 0.3806, 0.4204, 0.9147], ["O", 0.9515, 0.3837, 0.8552], ["O", 0.2134, 0.5307, 0.9159], ["O", 0.8012, 0.1464, 0.6173], ["O", 0.9867, 0.2613, 0.7872], ["Si", 0.2431, 0.328, 0.8469], ["Ta", 0.5258, 0.8244, 0.9425], ["O", 0.3807, 0.3056, 0.6631], ["O", 0.938, 0.9053, 0.856], ["Ta", 0.0412, 0.399, 0.937], ["O", 0.2075, 0.0698, 0.6823], ["O", 0.5488, 0.7144, 0.7663], ["O", 0.7813, 0.6317, 0.6165], ["O", 0.7918, 0.0828, 0.7537], ["Si", 0.0936, 0.6899, 0.639], ["O", 0.1855, 0.3727, 0.6174], ["Ta", 0.9113, 0.0711, 0.7809], ["O", 0.9327, 0.1463, 0.8544], ["Ta", 0.1849, 0.0396, 0.7778], ["O", 0.504, 0.4998, 0.6176], ["N", 0.911, 0.2095, 0.9572], ["O", 0.6898, 0.1856, 0.7189], ["O", 0.4564, 0.9571, 0.6188], ["N", 0.1563, 0.8798, 0.9582], ["O", 0.5985, 0.7312, 0.9195], ["Si", 0.8943, 0.2446, 0.8745], ["O", 0.1746, 0.1606, 0.8524], ["O", 0.6709, 0.4428, 0.6609], ["O", 0.0044, 0.6389, 0.7497], ["O", 0.3618, 0.5436, 0.6609], ["O", 0.1688, 0.3792, 0.824], ["Ta", 0.2793, 0.2627, 0.9369], ["O", 0.5033, 0.2579, 0.7021], ["Si", 0.377, 0.1769, 0.6799], ["Ta", 0.6954, 0.3156, 0.6939], ["O", 0.7029, 0.68, 0.8698], ["O", 0.7591, 0.8984, 0.7967], ["O", 0.7274, 0.1509, 0.8799], ["O", 0.6501, 0.8847, 0.874], ["O", 0.8, 0.0173, 0.9162], ["O", 0.6197, 0.8404, 0.6196], ["O", 0.8226, 0.6885, 0.821], ["Si", 0.8551, 0.7363, 0.8551], ["O", 0.3221, 0.2234, 0.7922], ["O", 0.0207, 0.0564, 0.8114], ["O", 0.6845, 0.8359, 0.7226], ["O", 0.6679, 0.9146, 0.9675], ["N", 0.9437, 0.5416, 0.9186], ["O", 0.8922, 0.9321, 0.674], ["Si", 0.4707, 0.8129, 0.6307], ["O", 0.328, 0.109, 0.6166], ["O", 0.4395, 0.6239, 0.8785], ["O", 0.9537, 0.6846, 0.8697], ["O", 0.0368, 0.05, 0.7578], ["O", 0.2178, 0.3895, 0.8744], ["O", 0.9953, 0.4983, 0.9656], ["Si", 0.5414, 0.798, 0.7398], ["Ta", 0.2863, 0.6611, 0.6894], ["Si", 0.8084, 0.2717, 0.6348], ["O", 0.0342, 0.0147, 0.621], ["Si", 0.8672, 0.5261, 0.9501], ["O", 0.9139, 0.7275, 0.7084], ["Ta", 0.0625, 0.0536, 0.6583], ["Si", 0.7919, 0.5215, 0.6364], ["O", 0.0774, 0.2215, 0.6643], ["Ta", 0.7813, 0.7814, 0.6984], ["Si", 0.3157, 0.5026, 0.897]]}, "structure_after_r2scan": {"lattice_angstrom": [[9.567, 5.524, 0.0], [-9.567, 5.524, 0.0], [0.0, 0.0, 48.361]], "sites_fractional": [["Ga", 0.0007, 0.5108, 0.578], ["Ga", 0.1555, 0.8137, 0.5768], ["Ga", 0.0029, 0.0017, 0.5822], ["Ga", 0.169, 0.3375, 0.5804], ["Ga", 0.3359, 0.6658, 0.5769], ["Ga", 0.3316, 0.1596, 0.5806], ["Ga", 0.5006, 0.4997, 0.5799], ["Ga", 0.66, 0.8329, 0.5831], ["Ga", 0.4949, 0.9957, 0.5783], ["Ga", 0.6766, 0.3387, 0.5814], ["Ga", 0.8262, 0.6645, 0.5803], ["Ga", 0.8284, 0.1628, 0.5806], ["N", 0.1714, 0.6612, 0.5627], ["N", 0.3249, 0.9893, 0.5667], ["N", 0.1678, 0.1682, 0.5682], ["N", 0.3352, 0.4978, 0.5661], ["N", 0.5027, 0.8365, 0.5655], ["N", 0.5018, 0.3297, 0.5687], ["N", 0.6629, 0.6703, 0.5672], ["N", 0.8333, 0.9971, 0.569], ["N", 0.6618, 0.165, 0.5673], ["N", 0.8337, 0.5051, 0.565], ["N", 0.9966, 0.833, 0.568], ["N", 0.9973, 0.3356, 0.5688], ["Ga", 0.1675, 0.6659, 0.524], ["Ga", 0.3325, 0.9987, 0.5261], ["Ga", 0.1667, 0.1668, 0.5271], ["Ga", 0.3337, 0.4995, 0.526], ["Ga", 0.5013, 0.834, 0.5258], ["Ga", 0.5008, 0.3331, 0.5273], ["Ga", 0.666, 0.6679, 0.5269], ["Ga", 0.8327, 0.9985, 0.5276], ["Ga", 0.666, 0.167, 0.5266], ["Ga", 0.833, 0.5008, 0.5257], ["Ga", 0.9985, 0.8334, 0.5267], ["Ga", 0.9998, 0.334, 0.527], ["N", 0.0, 0.5, 0.5132], ["N", 0.1667, 0.8333, 0.5132], ["N", 0.0, 0.0, 0.5132], ["N", 0.1667, 0.3333, 0.5132], ["N", 0.3333, 0.6667, 0.5132], ["N", 0.3333, 0.1667, 0.5132], ["N", 0.5, 0.5, 0.5132], ["N", 0.6667, 0.8333, 0.5132], ["N", 0.5, 0.0, 0.5132], ["N", 0.6667, 0.3333, 0.5132], ["N", 0.8333, 0.6667, 0.5132], ["N", 0.8333, 0.1667, 0.5132], ["Ga", 0.0, 0.5, 0.4728], ["Ga", 0.1667, 0.8333, 0.4728], ["Ga", 0.0, 0.0, 0.4728], ["Ga", 0.1667, 0.3333, 0.4728], ["Ga", 0.3333, 0.6667, 0.4728], ["Ga", 0.3333, 0.1667, 0.4728], ["Ga", 0.5, 0.5, 0.4728], ["Ga", 0.6667, 0.8333, 0.4728], ["Ga", 0.5, 0.0, 0.4728], ["Ga", 0.6667, 0.3333, 0.4728], ["Ga", 0.8333, 0.6667, 0.4728], ["Ga", 0.8333, 0.1667, 0.4728], ["N", 0.1667, 0.6667, 0.4595], ["N", 0.3333, 1.0, 0.4595], ["N", 0.1667, 0.1667, 0.4595], ["N", 0.3333, 0.5, 0.4595], ["N", 0.5, 0.8333, 0.4595], ["N", 0.5, 0.3333, 0.4595], ["N", 0.6667, 0.6667, 0.4595], ["N", 0.8333, 1.0, 0.4595], ["N", 0.6667, 0.1667, 0.4595], ["N", 0.8333, 0.5, 0.4595], ["N", 0.0, 0.8333, 0.4595], ["N", 1.0, 0.3333, 0.4595], ["Ga", 0.1667, 0.6667, 0.4191], ["Ga", 0.3333, 1.0, 0.4191], ["Ga", 0.1667, 0.1667, 0.4191], ["Ga", 0.3333, 0.5, 0.4191], ["Ga", 0.5, 0.8333, 0.4191], ["Ga", 0.5, 0.3333, 0.4191], ["Ga", 0.6667, 0.6667, 0.4191], ["Ga", 0.8333, 1.0, 0.4191], ["Ga", 0.6667, 0.1667, 0.4191], ["Ga", 0.8333, 0.5, 0.4191], ["Ga", 0.0, 0.8333, 0.4191], ["Ga", 1.0, 0.3333, 0.4191], ["N", 0.0, 0.5, 0.4058], ["N", 0.1667, 0.8333, 0.4058], ["N", 0.0, 0.0, 0.4058], ["N", 0.1667, 0.3333, 0.4058], ["N", 0.3333, 0.6667, 0.4058], ["N", 0.3333, 0.1667, 0.4058], ["N", 0.5, 0.5, 0.4058], ["N", 0.6667, 0.8333, 0.4058], ["N", 0.5, 0.0, 0.4058], ["N", 0.6667, 0.3333, 0.4058], ["N", 0.8333, 0.6667, 0.4058], ["N", 0.8333, 0.1667, 0.4058], ["Ga", 0.0, 0.5, 0.3654], ["Ga", 0.1667, 0.8333, 0.3654], ["Ga", 0.0, 0.0, 0.3654], ["Ga", 0.1667, 0.3333, 0.3654], ["Ga", 0.3333, 0.6667, 0.3654], ["Ga", 0.3333, 0.1667, 0.3654], ["Ga", 0.5, 0.5, 0.3654], ["Ga", 0.6667, 0.8333, 0.3654], ["Ga", 0.5, 0.0, 0.3654], ["Ga", 0.6667, 0.3333, 0.3654], ["Ga", 0.8333, 0.6667, 0.3654], ["Ga", 0.8333, 0.1667, 0.3654], ["N", 0.1667, 0.6667, 0.3521], ["N", 0.3333, 1.0, 0.3521], ["N", 0.1667, 0.1667, 0.3521], ["N", 0.3333, 0.5, 0.3521], ["N", 0.5, 0.8333, 0.3521], ["N", 0.5, 0.3333, 0.3521], ["N", 0.6667, 0.6667, 0.3521], ["N", 0.8333, 1.0, 0.3521], ["N", 0.6667, 0.1667, 0.3521], ["N", 0.8333, 0.5, 0.3521], ["N", 0.0, 0.8333, 0.3521], ["N", 1.0, 0.3333, 0.3521], ["H", 0.3333, 1.0, 0.331], ["H", 0.1667, 0.1667, 0.331], ["H", 0.3333, 0.5, 0.331], ["H", 0.5, 0.8333, 0.331], ["H", 0.6667, 0.6667, 0.331], ["H", 0.6667, 0.1667, 0.331], ["H", 0.8333, 0.5, 0.331], ["H", 0.0, 0.8333, 0.331], ["H", 1.0, 0.3333, 0.331], ["Ga", 0.0034, 0.5021, 0.0046], ["Ga", 0.1659, 0.8404, 0.9979], ["Ga", 0.9918, 0.9947, 0.9992], ["Ga", 0.1672, 0.3341, 0.9983], ["Ga", 0.3371, 0.6668, 0.0006], ["Ga", 0.3393, 0.1796, 0.0009], ["Ga", 0.4855, 0.4749, 0.9988], ["Ga", 0.6678, 0.838, 0.0026], ["Ga", 0.4937, 0.9958, 0.9995], ["Ga", 0.6765, 0.3382, 0.9984], ["Ga", 0.8329, 0.6646, 0.0008], ["Ga", 0.842, 0.1693, 0.9957], ["N", 0.1723, 0.6746, 0.0124], ["N", 0.3326, 0.0066, 0.0125], ["N", 0.1612, 0.1646, 0.0124], ["N", 0.3327, 0.4972, 0.013], ["N", 0.4978, 0.8342, 0.0147], ["N", 0.5143, 0.3333, 0.0157], ["N", 0.658, 0.6597, 0.0108], ["N", 0.8345, 0.0046, 0.0141], ["N", 0.6693, 0.1644, 0.0097], ["N", 0.836, 0.5007, 0.0152], ["N", 0.9993, 0.8341, 0.014], ["N", 0.0031, 0.3336, 0.0137], ["Ga", 0.1683, 0.6693, 0.0533], ["Ga", 0.3331, 0.0011, 0.0531], ["Ga", 0.1649, 0.1661, 0.0529], ["Ga", 0.3331, 0.4991, 0.0533], ["Ga", 0.4995, 0.8338, 0.0542], ["Ga", 0.5026, 0.3337, 0.0545], ["Ga", 0.6648, 0.6646, 0.0526], ["Ga", 0.8347, 0.0021, 0.0536], ["Ga", 0.6678, 0.1667, 0.0518], ["Ga", 0.8323, 0.4996, 0.0544], ["Ga", 0.0004, 0.8341, 0.0535], ["Ga", 0.0002, 0.3316, 0.0535], ["N", 0.0, 0.5, 0.0669], ["N", 0.1667, 0.8333, 0.0669], ["N", 0.0, 0.0, 0.0669], ["N", 0.1667, 0.3333, 0.0669], ["N", 0.3333, 0.6667, 0.0669], ["N", 0.3333, 0.1667, 0.0669], ["N", 0.5, 0.5, 0.0669], ["N", 0.6667, 0.8333, 0.0669], ["N", 0.5, 0.0, 0.0669], ["N", 0.6667, 0.3333, 0.0669], ["N", 0.8333, 0.6667, 0.0669], ["N", 0.8333, 0.1667, 0.0669], ["Ga", 0.0, 0.5, 0.1074], ["Ga", 0.1667, 0.8333, 0.1074], ["Ga", 0.0, 0.0, 0.1074], ["Ga", 0.1667, 0.3333, 0.1074], ["Ga", 0.3333, 0.6667, 0.1074], ["Ga", 0.3333, 0.1667, 0.1074], ["Ga", 0.5, 0.5, 0.1074], ["Ga", 0.6667, 0.8333, 0.1074], ["Ga", 0.5, 0.0, 0.1074], ["Ga", 0.6667, 0.3333, 0.1074], ["Ga", 0.8333, 0.6667, 0.1074], ["Ga", 0.8333, 0.1667, 0.1074], ["N", 0.1667, 0.6667, 0.1206], ["N", 0.3333, 1.0, 0.1206], ["N", 0.1667, 0.1667, 0.1206], ["N", 0.3333, 0.5, 0.1206], ["N", 0.5, 0.8333, 0.1206], ["N", 0.5, 0.3333, 0.1206], ["N", 0.6667, 0.6667, 0.1206], ["N", 0.8333, 1.0, 0.1206], ["N", 0.6667, 0.1667, 0.1206], ["N", 0.8333, 0.5, 0.1206], ["N", 0.0, 0.8333, 0.1206], ["N", 1.0, 0.3333, 0.1206], ["Ga", 0.1667, 0.6667, 0.1611], ["Ga", 0.3333, 1.0, 0.1611], ["Ga", 0.1667, 0.1667, 0.1611], ["Ga", 0.3333, 0.5, 0.1611], ["Ga", 0.5, 0.8333, 0.1611], ["Ga", 0.5, 0.3333, 0.1611], ["Ga", 0.6667, 0.6667, 0.1611], ["Ga", 0.8333, 1.0, 0.1611], ["Ga", 0.6667, 0.1667, 0.1611], ["Ga", 0.8333, 0.5, 0.1611], ["Ga", 0.0, 0.8333, 0.1611], ["Ga", 1.0, 0.3333, 0.1611], ["N", 0.0, 0.5, 0.1743], ["N", 0.1667, 0.8333, 0.1743], ["N", 0.0, 0.0, 0.1743], ["N", 0.1667, 0.3333, 0.1743], ["N", 0.3333, 0.6667, 0.1743], ["N", 0.3333, 0.1667, 0.1743], ["N", 0.5, 0.5, 0.1743], ["N", 0.6667, 0.8333, 0.1743], ["N", 0.5, 0.0, 0.1743], ["N", 0.6667, 0.3333, 0.1743], ["N", 0.8333, 0.6667, 0.1743], ["N", 0.8333, 0.1667, 0.1743], ["Ga", 0.0, 0.5, 0.2148], ["Ga", 0.1667, 0.8333, 0.2148], ["Ga", 0.0, 0.0, 0.2148], ["Ga", 0.1667, 0.3333, 0.2148], ["Ga", 0.3333, 0.6667, 0.2148], ["Ga", 0.3333, 0.1667, 0.2148], ["Ga", 0.5, 0.5, 0.2148], ["Ga", 0.6667, 0.8333, 0.2148], ["Ga", 0.5, 0.0, 0.2148], ["Ga", 0.6667, 0.3333, 0.2148], ["Ga", 0.8333, 0.6667, 0.2148], ["Ga", 0.8333, 0.1667, 0.2148], ["N", 0.1667, 0.6667, 0.228], ["N", 0.3333, 1.0, 0.228], ["N", 0.1667, 0.1667, 0.228], ["N", 0.3333, 0.5, 0.228], ["N", 0.5, 0.8333, 0.228], ["N", 0.5, 0.3333, 0.228], ["N", 0.6667, 0.6667, 0.228], ["N", 0.8333, 1.0, 0.228], ["N", 0.6667, 0.1667, 0.228], ["N", 0.8333, 0.5, 0.228], ["N", 0.0, 0.8333, 0.228], ["N", 1.0, 0.3333, 0.228], ["H", 0.3333, 1.0, 0.2491], ["H", 0.1667, 0.1667, 0.2491], ["H", 0.3333, 0.5, 0.2491], ["H", 0.5, 0.8333, 0.2491], ["H", 0.6667, 0.6667, 0.2491], ["H", 0.6667, 0.1667, 0.2491], ["H", 0.8333, 0.5, 0.2491], ["H", 0.0, 0.8333, 0.2491], ["H", 1.0, 0.3333, 0.2491], ["O", 0.0579, 0.6638, 0.6065], ["O", 0.5494, 0.2882, 0.8131], ["O", 0.6122, 0.1818, 0.7711], ["Si", 0.3432, 0.9988, 0.6354], ["O", 0.1806, 0.3678, 0.9591], ["N", 0.378, 0.3085, 0.9706], ["Ta", 0.1424, 0.4112, 0.6523], ["Si", 0.6611, 0.9932, 0.8975], ["N", 0.6376, 0.6532, 0.6775], ["Si", 0.6435, 0.0948, 0.7486], ["O", 0.7824, 0.2759, 0.814], ["N", 0.942, 0.9513, 0.9607], ["Si", 0.9208, 0.0701, 0.9406], ["Si", 0.6786, 0.302, 0.7953], ["N", 0.5063, 0.9325, 0.9145], ["O", 0.7668, 0.4587, 0.7825], ["O", 0.0183, 0.5565, 0.8062], ["Si", 0.5954, 0.7193, 0.8861], ["O", 0.1294, 0.6878, 0.7035], ["Ta", 0.6663, 0.6945, 0.7913], ["N", 0.7605, 0.378, 0.6174], ["O", 0.4184, 0.0795, 0.6636], ["O", 0.1641, 0.4645, 0.693], ["Si", 0.0087, 0.6915, 0.9024], ["O", 0.9612, 0.7995, 0.9159], ["Si", 0.9788, 0.8264, 0.9494], ["O", 0.0817, 0.1503, 0.9262], ["N", 0.8712, 0.665, 0.9632], ["O", 0.3388, 0.6858, 0.6139], ["O", 0.1838, 0.7953, 0.9049], ["O", 0.9342, 0.6159, 0.6537], ["Ta", 0.984, 0.3793, 0.8193], ["O", 0.4226, 0.8038, 0.6639], ["Si", 0.0002, 0.0517, 0.8454], ["O", 0.7206, 0.2257, 0.6649], ["O", 0.3884, 0.3725, 0.8378], ["O", 0.257, 0.0206, 0.7489], ["O", 0.5176, 0.9341, 0.7447], ["O", 0.1651, 0.611, 0.6525], ["O", 0.1909, 0.8583, 0.6422], ["O", 0.9622, 0.3732, 0.6442], ["O", 0.3207, 0.109, 0.9255], ["O", 0.7941, 0.7017, 0.7671], ["O", 0.721, 0.3829, 0.9612], ["O", 0.0742, 0.841, 0.7909], ["Ta", 0.3052, 0.9339, 0.9321], ["Ta", 0.4988, 0.4993, 0.6554], ["Si", 0.4398, 0.3426, 0.8088], ["O", 0.8516, 0.4712, 0.7072], ["O", 0.3979, 0.6975, 0.72], ["O", 0.9646, 0.2887, 0.9042], ["Ta", 0.9308, 0.646, 0.7871], ["O", 0.5273, 0.5001, 0.7952], ["Si", 0.9738, 0.6302, 0.7176], ["O", 0.426, 0.9374, 0.9628], ["O", 0.3709, 0.6726, 0.9629], ["O", 0.378, 0.4133, 0.9148], ["O", 0.9402, 0.375, 0.8565], ["O", 0.2095, 0.5216, 0.9166], ["O", 0.7908, 0.1425, 0.6177], ["O", 0.9661, 0.2479, 0.7898], ["Si", 0.2298, 0.3197, 0.8471], ["Ta", 0.5189, 0.814, 0.9434], ["O", 0.3744, 0.3068, 0.6637], ["O", 0.9294, 0.8962, 0.8565], ["Ta", 0.0363, 0.3889, 0.9378], ["O", 0.1994, 0.0701, 0.6821], ["O", 0.5361, 0.7123, 0.7667], ["O", 0.7791, 0.634, 0.617], ["O", 0.7754, 0.0761, 0.755], ["Si", 0.0872, 0.6879, 0.6394], ["O", 0.1848, 0.3663, 0.6181], ["Ta", 0.8946, 0.0611, 0.7819], ["O", 0.9227, 0.1374, 0.8548], ["Ta", 0.1691, 0.0338, 0.7773], ["O", 0.5009, 0.499, 0.6179], ["N", 0.9076, 0.2008, 0.9578], ["O", 0.6781, 0.1841, 0.7198], ["O", 0.4501, 0.9547, 0.6194], ["N", 0.1534, 0.871, 0.9587], ["O", 0.5903, 0.7197, 0.9198], ["Si", 0.8854, 0.2344, 0.8757], ["O", 0.1636, 0.152, 0.852], ["O", 0.6646, 0.4422, 0.6615], ["O", 0.9915, 0.633, 0.7506], ["O", 0.3552, 0.5433, 0.6611], ["O", 0.1546, 0.3744, 0.825], ["Ta", 0.277, 0.2575, 0.9375], ["O", 0.4941, 0.2569, 0.7026], ["Si", 0.3693, 0.1766, 0.6801], ["Ta", 0.6867, 0.3133, 0.6943], ["O", 0.6954, 0.6693, 0.8704], ["O", 0.7433, 0.8902, 0.7987], ["O", 0.7192, 0.1413, 0.8808], ["O", 0.644, 0.8747, 0.8744], ["O", 0.7955, 0.0081, 0.9164], ["O", 0.6116, 0.8346, 0.6203], ["O", 0.813, 0.6797, 0.8211], ["Si", 0.8468, 0.7269, 0.8555], ["O", 0.3062, 0.2165, 0.7922], ["O", 0.0067, 0.0455, 0.8115], ["O", 0.6755, 0.8342, 0.7232], ["O", 0.6654, 0.9033, 0.9673], ["N", 0.9408, 0.5351, 0.919], ["O", 0.8852, 0.9327, 0.6747], ["Si", 0.4629, 0.8093, 0.6313], ["O", 0.3217, 0.1068, 0.6171], ["O", 0.4317, 0.6138, 0.8784], ["O", 0.9466, 0.6761, 0.8697], ["O", 0.0204, 0.0438, 0.758], ["O", 0.2083, 0.3774, 0.8754], ["O", 0.991, 0.4884, 0.9659], ["Si", 0.531, 0.7957, 0.74], ["Ta", 0.2771, 0.6571, 0.6898], ["Si", 0.8016, 0.2701, 0.6349], ["O", 0.0267, 0.0149, 0.6209], ["Si", 0.8634, 0.519, 0.9501], ["O", 0.9051, 0.7265, 0.7094], ["Ta", 0.0532, 0.0532, 0.6582], ["Si", 0.7848, 0.5206, 0.6368], ["O", 0.0655, 0.2198, 0.6653], ["Ta", 0.7741, 0.782, 0.699], ["Si", 0.3098, 0.4925, 0.8973]]}, "definitions": "The barrier for holes is the channel's valence edge less the insulator's, and that for electrons is the insulator's conduction edge less the channel's. By our own rule, the glass's valence edge passes over one filled level for every 20 anions, which in oxides usually puts it 0.2 to 0.7 eV under the highest, and with nitrogen can put it further. Its conduction edge passes over up to as many empty levels that are spread over fewer than ten atoms.", "run_times": ["r²SCAN and HSE06 on the channel's crystal (4 atoms): 11 s on 16 vCPUs (Intel Xeon).", "melt, quench and vibrations of the glass with PET-MAD, 6 runs (108 atoms): 1,920 to 2,164 s each on 4 vCPUs (AMD EPYC).", "r²SCAN relaxation of the glass in the DFT code, 6 runs (108 atoms): 183 to 544 s each on 16 vCPUs (AMD EPYC, Intel Xeon).", "levels of the glass in the DFT code, once with HSE06 and twice with dielectric-dependent PBE0, 6 runs (108 atoms): 189 to 518 s each on 16 vCPUs (AMD EPYC, Intel Xeon).", "melt and quench of the insulator on the channel with PET-MAD, 10 runs (291 atoms): 767 to 2,018 s each on 16 vCPUs (AMD EPYC, Intel Xeon).", "r²SCAN relaxation of the stack in the DFT code, 10 runs (381 atoms): 426 to 1,284 s each on 16 vCPUs (AMD EPYC, Intel Xeon)."]}